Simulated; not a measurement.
{"formula": "Na2PSe2S", "space_group": "C2/m", "property": "electric field gradients and quadrupole couplings", "method": {"name": "r²SCAN+rVV10", "program": "dft", "known_error": "In our tests on 74 crystals, 83 quadrupole couplings of various elements lay typically 10% from the measured ones, and within 25% four times in five, though small ones can be far off."}, "notes": ["The gradients are for atoms at rest. Vzz is the tensor's principal value of largest size. A coupling is the size of eQVzz/h, for the isotope's tabulated quadrupole moment Q (Stone, IAEA, INDC(NDS)-0833, 2021). A site's number counts its element's sites in the structure's order.", "The remaining notes are on the crystal's structure and ground state.", "The gap in r²SCAN+rVV10 is typically 20 to 30% too narrow, by our tests."], "values": {"sites": {"Na1": {"Vzz_1e21_V_per_m2": -0.135, "asymmetry": 0.58, "Vzz_axis": "towards a neighbouring Se", "isotope": "23Na", "quadrupole_coupling_size_MHz": 0.339, "highest_NQR_line_MHz": 0.179}, "Na2": {"Vzz_1e21_V_per_m2": -0.59, "asymmetry": 0.1, "Vzz_axis": "towards a neighbouring Se", "isotope": "23Na", "quadrupole_coupling_size_MHz": 1.49, "highest_NQR_line_MHz": 0.747}, "P": {"Vzz_1e21_V_per_m2": -0.49, "asymmetry": 0.78}, "Se": {"Vzz_1e21_V_per_m2": 47.7, "asymmetry": 0.16}, "S": {"Vzz_1e21_V_per_m2": 19.6, "asymmetry": 0.15, "isotope": "33S", "quadrupole_coupling_size_MHz": 32.9, "highest_NQR_line_MHz": 16.5}}}, "structure": {"cell": {"a": 6.804, "b": 11.726, "c": 7.729, "beta": 108.3}, "sites": [["Na", "4g", 0, 0.16, 0], ["Na", "4h", 0, 0.3319, 0.5], ["P", "4i", 0.4479, 0, 0.8444], ["Se", "8j", 0.2364, 0.3455, 0.2376], ["S", "4i", 0.2933, 0, 0.2335]], "relaxed_in": "r²SCAN+rVV10", "starting_structure": "a calculated one, made by putting other elements into a structure from the Materials Project or the Crystallography Open Database and relaxing it with the learned potential PET-OMat"}, "ground_state": {"method": "r²SCAN+rVV10", "program": "dft", "energy_above_hull_meV_per_atom": 7, "magnetic_order": "none"}, "run_times": {"this_property": ["r²SCAN+rVV10 single point with electric field gradients (12 atoms, 180 k-points): 11 s on 16 vCPUs (Intel Xeon)."]}}